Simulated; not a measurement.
{"formula": "SrZn2Sb2", "space_group": "Amm2", "property": "relaxed structure and formation energy", "method": {"name": "r²SCAN+rVV10", "program": "dft"}, "notes": ["A learned potential took the relaxation's first steps, and DFT finished it. No distortion of lower symmetry was looked for, except any that an order of spins or orbitals brings, so the crystal may be unstable against one.", "The values with spin–orbit coupling rest on a further run, with no atom moved. All the others leave it out.", "The hull is built from a list of measured and predicted phases of these elements, in the same method. Most of those were relaxed by a learned potential and then loosely by DFT, which in a few left the potential's cell as it was.", "A label such as Zn1 counts that element's sites, in the structure's order.", "The formation energy is relative to fcc Sr (ferromagnetic in r²SCAN+rVV10, unlike the real metal; the moments lower that metal by about 8 meV per Sr atom), hcp Zn and rhombohedral Sb."], "caution": "Some of these results are doubtful; see the notes after them.", "values": {"formation_energy_eV_per_atom": -0.528, "energy_above_hull_meV_per_atom": 65, "cohesive_energy_eV_per_atom": 2.71, "band_gap_eV": 0.0, "states_at_fermi_level_per_eV_per_atom": 0.08, "unenhanced_sommerfeld_coefficient_mJ_per_K2_per_mol_of_atoms": 0.19, "density_g_per_cm3": 5.63, "volume_Å3_per_atom": 27.24, "magnetic_order": "none", "formation_energy_with_spin_orbit_eV_per_atom": -0.528, "band_gap_with_spin_orbit_eV": 0.0, "states_at_fermi_level_with_spin_orbit_per_eV_per_atom": 0.08, "dimensions_of_bonding": 3, "is_polar": true, "nearest_neighbours_Å": {"Zn–Sb": 2.67, "Sr–Sb": 3.35}, "neighbours": {"Sr": "6 Sb at 3.35 Å and 4 Zn (2 at 3.68 and 2 at 3.74 Å)", "Zn1": "4 Sb (2 at 2.69 and 2 at 2.79 Å), 4 Zn at 3.11 Å and 2 Sr at 3.68 Å", "Zn2": "4 Sb (2 at 2.67 and 2 at 2.81 Å) and 4 Zn at 3.11 Å", "Sb1": "4 Zn (2 at 2.67 and 2 at 2.69 Å) and 2 Sr at 3.35 Å", "Sb2": "4 Zn (2 at 2.79 and 2 at 2.81 Å) and 4 Sr at 3.35 Å"}, "lowest_mixture_of_other_formulas": [{"formula": "SrZnSb2", "space_group": "Pnma", "share_of_atoms": 0.742, "formation_energy_eV_per_atom": -0.69, "structure_is_from": "the Materials Project"}, {"formula": "Sr4Zn51", "space_group": "R-3", "share_of_atoms": 0.2, "formation_energy_eV_per_atom": -0.218, "structure_is_from": "the Materials Project"}, {"formula": "ZnSb", "space_group": "Pbca", "share_of_atoms": 0.058, "formation_energy_eV_per_atom": -0.055, "structure_is_from": "the Materials Project"}], "energy_above_that_mixture_meV_per_atom": 31}, "measured": ["Measured on Sr(ZnSb)2 (P-3m1): band gap 0.27 eV (polycrystal, thermal gap from the Seebeck maximum).", "Measured on SrZn2Sb2 (P-3m1): volume 27.06 Å³/atom (diffraction)."], "structure": {"cell": {"a": 4.409, "b": 4.372, "c": 14.129}, "sites": [["Sr", "2a", 0, 0, 0], ["Zn", "2a", 0, 0, 0.2905], ["Zn", "2b", 0.5, 0, 0.7862], ["Sb", "2a", 0, 0, 0.68], ["Sb", "2b", 0.5, 0, 0.4116]], "relaxed_in": "r²SCAN+rVV10", "before_relaxation": {"source": "a calculated one from the Alexandria database", "space_group": "Amm2", "cell": {"a": 4.484, "b": 4.45, "c": 14.177}, "sites": [["Sr", "2a", 0, 0, 0], ["Zn", "2a", 0, 0, 0.294], ["Zn", "2b", 0.5, 0, 0.7893], ["Sb", "2a", 0, 0, 0.6826], ["Sb", "2b", 0.5, 0, 0.4171]]}}, "notes_on_the_results": {"notes": ["The states at the Fermi level are averaged over about 0.1 eV. Its bands overlap so little that this average may be what gives it most of them, so they and the Sommerfeld coefficient are only rough.", "The crystal lies 65 meV per atom above another structure of this formula, a measured one (COD 7221361) in space group P-3m1. That structure has a formation energy of −0.593 eV per atom and 26.8 Å³ per atom, and is listed with 5 atoms in its primitive cell. On its own mesh of k-points, that structure's gap is zero in r²SCAN+rVV10.", "No lower state came from starting with parallel spins.", "It has no gap, as the valence and conduction bands overlap, by at least 0.17 eV.", "With spin–orbit coupling it has no gap, as the valence and conduction bands overlap by at least 0.20 eV. Without it there is none, as they overlap by at least 0.17 eV. The two overlaps come from different k-points, so a change in them needn't all be the coupling's.", "Its bands, in r²SCAN+rVV10, touch or overlap only slightly, and that functional can close a real gap."], "on_the_method": {"known_error": "On compounds with a large volume per atom in our tests, it missed measured formation enthalpies by 0.06 eV per atom and volumes by 1.7% on average. Its competing phases and elements may have used any of our builds. Put on one zero, their energies agreed within 0.13 meV per atom in nine of ten, but about one magnetic run in fifty ended in another state."}}, "run_times": {"relaxation_and_ground_state": ["The learned potential PET-MAD, first guess at the structure, which DFT may not use (5 atoms): 10 s on 4 vCPUs (AMD EPYC).", "r²SCAN+rVV10 single point, 5 runs (5 atoms): from 8 s (240 k-points, light settings) to 27 s (672 k-points) on 4 vCPUs (Intel Xeon), summing to 84 s.", "r²SCAN+rVV10 relaxation (5 atoms, 270 k-points, 5 steps): 11 s on 16 vCPUs (Intel Xeon).", "r²SCAN+rVV10 single point with band energies, 2 runs (5 atoms, 336 k-points): 10 s (bands at 286 k-points) and 17 s (bands at 921 k-points) on 16 vCPUs (Intel Xeon).", "r²SCAN+rVV10 single point with band energies, 2 runs (5 atoms, 336 k-points): 19 s (bands at 22 k-points) and 21 s (bands at 40 k-points) on 4 vCPUs (Intel Xeon).", "r²SCAN+rVV10 single point with density of states (5 atoms, 189 k-points, 1,512-point k-mesh for the density of states): 8 s on 16 vCPUs (Intel Xeon).", "r²SCAN+rVV10+SOC single point with density of states (5 atoms, 189 k-points, 1,512-point k-mesh for the density of states): 16 s on 16 vCPUs (Intel Xeon).", "r²SCAN+rVV10+SOC single point with band energies (5 atoms, 189 k-points, bands at 13 k-points): 5 s on 16 vCPUs (AMD EPYC).", "Together these used 27 vCPU-minutes."]}}